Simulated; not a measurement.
{"formula": "ZrCoAs2", "space_group": "P4/nmm", "property": "electric field gradients and quadrupole couplings", "method": {"name": "r²SCAN", "program": "dft", "known_error": "In our tests on 74 crystals, none a known magnet or with a U, 83 quadrupole couplings lay typically 10% from the measured ones, but small ones can be far off, and in four salts with nearly degenerate d orbitals Fe's Mössbauer splittings were mostly 1.6 to 3 times too large."}, "notes": ["The gradients are those of the magnetic state, whose order, uneven filling of the orbitals or slight distortion can give a site a gradient or an asymmetry that the structure's symmetry forbids. An NQR line leaves out the hyperfine field of that order, which would split it.", "The remaining notes are on the crystal's structure and ground state.", "r²SCAN puts the magnetic metals Cr, Fe and Co too low in energy beside many of their compounds, so one that has been made can seem unstable, most of all where that element is among its competing phases.", "r²SCAN can give a metal moments that are too large, or that the real one lacks, and can choose the wrong order."], "caution": "Some of these results are doubtful; see the notes after them.", "values": {"sites": null}, "structure": {"origin_choice": 2, "cell": {"a": 3.837, "c": 8.839}, "sites": [["Zr", "2c", 0.25, 0.25, 0.2572], ["Co", "2a", 0.75, 0.25, 0], ["As", "2b", 0.75, 0.25, 0.5], ["As", "2c", 0.25, 0.25, 0.8493]], "relaxed_in": "r²SCAN", "starting_structure": "a calculated one from the Alexandria database"}, "ground_state": {"method": "r²SCAN", "program": "dft", "energy_above_hull_meV_per_atom": 53, "magnetic_order": "antiferromagnetic", "kind_of_order_is_decided_in_this_method": false}, "notes_on_the_results": {"notes": ["The gradients are for atoms at rest. Vzz is the tensor's principal value of largest size, in 10²¹ V/m², and η its asymmetry. C_Q is the size of eQVzz/h, for ⁷⁵As, which has spin 3/2 and Q = +311 mb (Stone, IAEA, INDC(NDS)-0833, 2021). A site's number counts its element's sites in the structure's order. None is given as a value, since a gradient at As didn't settle.", "At As1, Vzz = −19.6 along c and η = 0, so ⁷⁵As has C_Q = 148 MHz and its NQR line at 73.8 MHz.", "The gradient at As2 didn't settle, since its Vzz of about −0.06 changes by 0.32 on a coarser mesh of k-points.", "By Löwdin's projections, As1's p orbital along the axis of Vzz holds 1.36 electrons, and the two across it 1.05 each on average. These counts move charge from anions to cations, so they compare only between sites with like neighbours, and to about 0.03 electron. In our tests such counts followed large changes of a gradient, but not always those of about 10%.", "Vzz at other sites: Zr −3.41, Co +1.06.", "At another element's site that isn't called unsure, a coarser mesh of k-points may change the gradient by up to a quarter, or by 0.04 × 10²¹ V/m² where it is small.", "The remaining notes are on the crystal's structure and ground state.", "The magnetic order is undecided, since the lowest states are too close to rank with confidence."]}, "run_times": {"this_property": ["r²SCAN single point with electric field gradients, 2 runs (16 atoms, spin-polarised): 38 s (324 k-points) and 79 s (864 k-points) on 16 vCPUs (AMD EPYC).", "r²SCAN single point (16 atoms, 324 k-points, spin-polarised): 42 s on 16 vCPUs (AMD EPYC).", "Together these used 42 vCPU-minutes."]}}